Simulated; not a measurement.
{"formula": "Mn5Fe(PO4)6", "space_group": "P1", "property": "refractive index and optical absorption", "method": {"name": "r²SCAN+U by independent particles, moved to HSE06's gap, without excitons, local fields, phonons or spin–orbit coupling", "program": "dft", "known_error": "We have no test on magnets, and in our tests on 54 other crystals with direct gaps over 1.2 eV, it missed the refractive index measured below the gap by 3% on average."}, "notes": ["The onsets share the error of HSE06's gap. In our tests on 44 magnetic insulators of 3d metals, HSE06 missed the measured gap, mostly an edge of absorption, by 0.7 eV on average, and was usually too wide.", "Coordinates of k are in the reciprocal axes of the conventional cell.", "The remaining notes are on the crystal's structure and ground state.", "In our tests on oxides, the gap in r²SCAN with a U missed measured ones by 0.5 eV on average, and was about as often too wide as too narrow.", "r²SCAN+U can choose the wrong magnetic order, or give one to a crystal that really has none.", "With a U, an order of the d orbitals can distort a crystal far more than it really does."], "caution": "Some of these results are doubtful; see the notes after them.", "structure": {"cell": {"a": 8.411, "b": 8.438, "c": 8.47, "alpha": 60.41, "beta": 60.43, "gamma": 89.81}, "sites": [["Mn", "1a", 0, 0, 0], ["Mn", "1a", 0.0663, 0.352, 0.2981], ["Mn", "1a", 0.1404, 0.7118, 0.5774], ["Mn", "1a", 0.5006, 0.4968, 0.0051], ["Mn", "1a", 0.5728, 0.855, 0.2921], ["Fe", "1a", 0.6354, 0.2101, 0.5825], ["P", "1a", 0.3168, 0.1027, 0.0875], ["P", "1a", 0.3195, 0.8109, 0.7927], ["P", "1a", 0.3201, 0.4025, 0.4921], ["P", "1a", 0.8147, 0.6014, 0.5111], ["P", "1a", 0.8215, 0.8909, 0.7909], ["P", "1a", 0.8266, 0.3206, 0.0731], ["O", "1a", 0.0014, 0.6728, 0.4808], ["O", "1a", 0.0061, 0.4804, 0.852], ["O", "1a", 0.0075, 0.8529, 0.6721], ["O", "1a", 0.1325, 0.0553, 0.1059], ["O", "1a", 0.1364, 0.8414, 0.9285], ["O", "1a", 0.137, 0.2447, 0.6939], ["O", "1a", 0.3103, 0.2713, 0.118], ["O", "1a", 0.3132, 0.6131, 0.9632], ["O", "1a", 0.317, 0.4316, 0.2966], ["O", "1a", 0.3254, 0.7904, 0.6168], ["O", "1a", 0.3246, 0.9357, 0.2773], ["O", "1a", 0.3288, 0.5998, 0.4661], ["O", "1a", 0.4988, 0.15, 0.878], ["O", "1a", 0.5021, 0.9714, 0.6611], ["O", "1a", 0.5039, 0.3708, 0.4734], ["O", "1a", 0.6348, 0.5259, 0.7396], ["O", "1a", 0.637, 0.3555, 0.1064], ["O", "1a", 0.6393, 0.7325, 0.9067], ["O", "1a", 0.7857, 0.7616, 0.3454], ["O", "1a", 0.8044, 0.9013, 0.9757], ["O", "1a", 0.8114, 0.1259, 0.0966], ["O", "1a", 0.8372, 0.0854, 0.613], ["O", "1a", 0.8386, 0.4384, 0.4757], ["O", "1a", 0.844, 0.3024, 0.2527]], "relaxed_in": "r²SCAN+U (U = 1.7 eV on Mn and 2.5 eV on Fe)", "starting_structure": "a calculated one from the Materials Project"}, "values": {"refractive_index_at_long_wavelengths": 1.97, "electronic_permittivity": 3.87, "refractive_index_at_589_nm": 2.23, "refractive_index_at_589_nm_by_polarisation": {"at 27° from b": 2.12, "at 7° from c": 2.25, "at 41° from a": 2.32}, "birefringence_at_long_wavelengths": 0.074, "birefringence_at_589_nm": 0.205, "abbe_number": null, "onset_of_direct_absorption_at_1_per_μm_eV": 2.14, "onset_above_band_gap_eV": 0.13, "onset_of_direct_absorption_at_10_per_μm_eV": 2.55, "direct_absorption_at_589_nm_per_μm": 0.58, "efficiency_of_an_ideal_solar_cell_0.5_μm_thick_by_direct_absorption_percent": 18.4}, "ground_state": {"method": "r²SCAN+U", "program": "dft", "energy_above_hull_meV_per_atom": 48, "magnetic_order": "ferrimagnetic"}, "notes_on_the_results": {"notes": ["Every transition is moved up by 1.25 eV, which makes the least direct gap 2.05 eV, as in HSE06. The band gap in HSE06 is 2.01 eV, and without phonons nothing is absorbed between the two.", "The transition across r²SCAN+U's least direct gap, at a point near k = (0.02, 0.01, 0.34), is forbidden or nearly so: its Kane energy 2|p|²/m is under 0.01 eV. No transition at that point up to 3.0 eV higher has a mean Kane energy of 1 eV.", "Some polarisation reaches 1 per μm at 2.09 eV, and at 2.30 eV all of them do, a spread of 0.22 eV. The first polarisation lies at 43° from a and the last at 44° from b, 89° apart.", "Up to 9 eV, the mean ε₂, smoothed by 0.1 eV, has peaks of 2.3 at 2.6 eV, 2.1 at 3.8 eV and 2.8 at 4.9 eV.", "Light of 589 nm lies above the direct gap, so the index there is the real part of a complex one, which we haven't tested and which can change fast with the wavelength. The mean index rises by 0.3672 from 656 to 486 nm, for an Abbe number of 3.4, which doesn't count, since the crystal absorbs at or near those wavelengths.", "Sunlight (AM1.5G) offers 14.4 mA/cm² above the band gap of 2.01 eV, of which a film 500 nm thick on a mirror, with no reflection at its front, absorbs 11.7. With only the radiative loss of a perfect absorber with that gap, a film's efficiency would be 18.4%. That is as uncertain as the absorption near the edge.", "The shift exceeds the gap that it corrects, so the strength of the absorption near the edge is uncertain. Where that absorption is strong, the index is uncertain too, even at long wavelengths. In a magnet one shift for all transitions is crude, and those within an ion's own shell, which colour many such crystals, are missing.", "The remaining notes are on the crystal's structure and ground state.", "The crystal's relaxation began in space group R3 with 36 atoms in the primitive cell, and didn't keep that symmetry."]}, "run_times": {"this_property": ["HSE06 single point with band energies (36 atoms, 3×3×3 k-mesh, bands at 9 k-points, spin-polarised): 1.8 min on 32 vCPUs (AMD EPYC).", "r²SCAN+U single point with independent-particle optics (36 atoms, 5×5×5 k-mesh, 261 bands, k·p interpolation between the k-points, spin-polarised): 7.2 min on 16 vCPUs (AMD EPYC).", "r²SCAN+U single point with independent-particle optics (36 atoms, 5×5×5 k-mesh, 1 k-point for the optics, 75 empty bands, spin-polarised): 5.2 min on 16 vCPUs (AMD EPYC).", "Together these used 4.3 vCPU-hours."]}}